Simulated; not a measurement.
{"formula": "TbRe2", "space_group": "P6_3/mmc", "property": "plasma frequency and Fermi velocity", "method": {"name": "r²SCAN", "program": "Our DFT code and BoltzTraP2 26.3.1", "known_error": "In our tests on 28 metals, its plasma frequencies missed the measured ones by 13% in the median and were mostly too high, most of all in the magnets Fe and FeSn, at 1.7 and 2.6 times the measured."}, "notes": ["BoltzTraP2 interpolated the bands from 1254 irreducible k-points. The sums over the Fermi surface are at 300 K, without spin–orbit coupling. The plasma frequency is Drude's, unscreened. All electrons are taken to have one mean free path λ, which isn't calculated. Correlations that make electrons heavier are left out.", "The remaining notes are on the crystal's structure and ground state.", "Tb is calculated as trivalent, with its 4f electrons held in the core, so their moment and levels are left out. Its PAW file is pslibrary's, regenerated with an added f projector that was set by agreement with VASP.", "The ground state's values with spin–orbit coupling are our DFT code's without it, plus the changes that VASP finds in r²SCAN, since our DFT code can't add it with our PAW files that hold 4f electrons in the core."], "structure": {"cell": {"a": 5.407, "c": 8.814}, "sites": [["Tb", "4f", "1/3", "2/3", 0.0617], ["Re", "2a", 0, 0, 0], ["Re", "6h", 0.8294, 0.6588, 0.25]], "relaxed_in": "r²SCAN", "starting_structure": "a calculated one from the Materials Project"}, "values": {"plasma_frequency_eV": 3.88, "rms_fermi_velocity_1e5_m_per_s": 3.84, "resistivity_times_mean_free_path_1e-16_ohm_m2": 14.0, "lowest_plasma_frequency_eV": 3.8, "highest_plasma_frequency_eV": 4.04, "resistivity_times_mean_free_path_along_best_axis_1e-16_ohm_m2": 12.4, "resistivity_times_mean_free_path_along_worst_axis_1e-16_ohm_m2": 15.0}, "ground_state": {"method": "r²SCAN", "program": "our DFT code", "energy_above_hull_meV_per_atom": 0, "magnetic_order_without_4f_moments": "none"}, "notes_on_the_results": {"notes": ["The plasma frequency is 3.80 eV in the ab plane and 4.04 along c, with a root mean square of 3.88. On their own k-mesh, these sums have 0.73 states per eV and atom at the Fermi level.", "The resistivity times λ is 15.0 × 10⁻¹⁶ Ω m² in the ab plane and 12.4 along c, with a harmonic mean of 14.0."]}, "run_times": {"this_property": ["Our DFT code, r²SCAN single point with band energies (12 atoms, 320 k-points, bands at 48 k-points): 29 s on 4 vCPUs (AMD EPYC).", "Our DFT code, r²SCAN single point with band energies, 9 runs (12 atoms, 320 k-points): from 10 s (bands at 95 k-points) to 27 s (bands at 627 k-points) on 16 vCPUs (AMD EPYC), summing to 3.0 min.", "BoltzTraP2, band interpolation and Boltzmann transport, 5 runs (12 atoms, 14 bands): from 11 s (198 irreducible k-points) to 29 s (1,254 irreducible k-points) on 4 vCPUs (Intel Xeon), summing to 79 s.", "Together these used 55 vCPU-minutes."]}}